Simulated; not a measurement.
{"formula": "RbBaUSe4", "space_group": "I4mm", "property": "refractive index and optical absorption", "method": {"name": "r²SCAN+rVV10 by independent particles, moved to HSE06's gap, without excitons, local fields, phonons or spin–orbit coupling", "program": "dft", "known_error": "We have no test on magnets, and in our tests on 54 other crystals with direct gaps over 1.2 eV, it missed the refractive index measured below the gap by 3% on average."}, "notes": ["In a magnet one shift for all transitions is crude, and those within an ion's own shell, which colour many such crystals, are missing. With uranium, spin–orbit coupling could lower the edge by anything from almost nothing to about 1.2 eV, and no value from this spectrum is corrected for that. If p, d or f levels of uranium form a band edge, spin–orbit coupling mixes them, which can brighten a weak or forbidden transition, though not one that parity forbids, and can shrink the spread between polarisations. r²SCAN+rVV10 misplaces the f levels of uranium, so the transitions from or to them are unreliable.", "Spin–orbit coupling, which is left out, splits a partly filled f shell, and may change the gap and this spectrum markedly.", "The onsets share the error of HSE06's gap. We have no test on such magnets, and in our tests on four magnetic dioxides of actinides HSE06 missed the measured gap by 0.3 eV on average.", "The remaining notes are on the crystal's structure and ground state.", "A partly filled 5f shell has several states in r²SCAN, and a calculation can end in one that is up to 0.1 eV per atom above the lowest, with another gap and another ranking of the magnetic orders.", "The ground state's moments on uranium are the spins alone, without the orbital moments that spin–orbit coupling brings. The real moments on uranium, and their order, may be quite different, or they may vanish.", "r²SCAN puts the filled 5f levels of uranium too high and the empty ones too low, so the real gap may be much wider than r²SCAN's.", "With spin–orbit coupling a gap in r²SCAN+rVV10 is usually too narrow, so it needn't be nearer the real one than the gap without.", "r²SCAN+rVV10 can choose the wrong magnetic order, or give one to a crystal that really has none."], "caution": "Some of these results are doubtful; see the notes after them.", "structure": {"cell": {"a": 5.409, "c": 16.51}, "sites": [["Rb", "2a", 0, 0, 0], ["Ba", "2a", 0, 0, 0.281], ["U", "2a", 0, 0, 0.6383], ["Se", "2a", 0, 0, 0.4773], ["Se", "2a", 0, 0, 0.802], ["Se", "4b", 0, 0.5, 0.1471]], "relaxed_in": "r²SCAN+rVV10", "starting_structure": "a calculated one from the Alexandria database"}, "values": {"refractive_index_at_long_wavelengths": 2.5, "electronic_permittivity": 6.26, "refractive_index_at_589_nm": 3.41, "refractive_index_at_589_nm_by_polarisation": {"across c": 3.67, "along c": 2.85}, "birefringence_at_long_wavelengths": 0.02, "birefringence_at_589_nm": 0.836, "abbe_number": null, "onset_of_direct_absorption_at_1_per_μm_eV": 1.72, "onset_above_band_gap_eV": 0.17, "onset_of_direct_absorption_at_10_per_μm_eV": 2.12, "direct_absorption_at_589_nm_per_μm": 8.6, "efficiency_of_an_ideal_solar_cell_0.5_μm_thick_by_direct_absorption_percent": 24.6}, "ground_state": {"method": "r²SCAN+rVV10", "program": "dft", "energy_above_hull_meV_per_atom": 39, "magnetic_order": "antiferromagnetic"}, "notes_on_the_results": {"notes": ["Every transition is moved up by 0.67 eV, which makes the least direct gap 1.63 eV, as in HSE06. The band gap in HSE06 is 1.55 eV, and without phonons nothing is absorbed between the two.", "The transition across r²SCAN+rVV10's least direct gap is weak: its Kane energy 2|p|²/m is 0.08 eV, as a mean over polarisations (0.00 across c and 0.23 along c). The first transition at that point whose mean Kane energy is 1 eV or more lies 0.50 eV higher.", "Some polarisation reaches 1 per μm at 1.65 eV, and at 2.01 eV all of them do, a spread of 0.36 eV. By axis, it is first reached at 1.98 eV across c and 1.65 eV along c.", "Up to 9 eV, the mean ε₂, smoothed by 0.1 eV, has peaks of 6.2 at 2.3 eV, 7.0 at 5.2 eV and 4.6 at 8.6 eV.", "Light of 589 nm lies above the direct gap, so the index there is the real part of a complex one, which we haven't tested and which can change fast with the wavelength. The mean index doesn't rise from 656 nm to 486, where it is 2.97 and 2.40, so it has no Abbe number.", "Sunlight (AM1.5G) offers 27.2 mA/cm² above the band gap of 1.55 eV, of which a film 500 nm thick on a mirror, with no reflection at its front, absorbs 21.4 by direct transitions. With only the radiative loss of a perfect absorber with that gap, a film's efficiency would be 24.6%.", "The order of its spins splits polarisations that the given structure makes alike, so the spread of the onsets is unsure, and the birefringence may owe something to that order."]}, "run_times": {"this_property": ["HSE06 single point with band energies (14 atoms, 3×3×3 k-mesh, bands at 8 k-points, spin-polarised): 28 min on 16 vCPUs (Intel Xeon).", "HSE06 single point with band energies (14 atoms, 3×3×3 k-mesh, bands at 8 k-points, spin-polarised): 9.3 min on 32 vCPUs (Intel Xeon).", "PBEsol+U single point, 2 runs (14 atoms, 6 k-points, spin-polarised): 43 to 56 s each on 4 vCPUs (Intel Xeon).", "PBEsol+U search for the lowest filling of the orbitals (14 atoms, 6 k-points, spin-polarised, light settings): 59 s on 4 vCPUs (Intel Xeon).", "r²SCAN+rVV10 single point with independent-particle optics, 2 runs (14 atoms, 128 k-points, spin-polarised): 1.9 min (1 k-point for the optics, 58 empty bands) and 34 min (117 empty bands, k·p interpolation between the k-points) on 16 vCPUs (Intel Xeon).", "Together these used 22 vCPU-hours."]}}